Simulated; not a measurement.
{"material": "amorphous SiO₂/largely crystalline HfO₂ with an oxide layer of 50% Be and 50% Tm", "family": "dipole layers between amorphous silica and largely crystalline hafnia", "design": {"dopant": "Be", "codopant": "Tm", "share": 50}, "added_cations_1e14_per_cm2": {"Be": 3.63, "Tm": 3.63}, "method": "Learned potentials made this structure. NEP89 quenched the two films, and PET-MAD relaxed them, and then, with every mass set to 25 u, melted the middle of the stack at 5000 K, held it at 3200 K for 4.5 ps, cooled it to 1400 K in 9 ps and then to 100 K, and relaxed it. r²SCAN in our DFT code at 500 eV (PAW, Γ point, dipole correction) then relaxed it for up to 12 steps, towards 0.12 eV/Å. Atoms tagged 0 stayed where the potentials put them, and those tagged 2 moved as one body. The undoped stacks' and crystalline oxides' values were calculated beforehand in our DFT code, with the same PAW files. A threshold shift is the vacuum step of a blank, which is the same stack with a layer of HfO₂, less this stack's. The learned potential is poor for open 4f shells, so it melted Lu in place of Tm, and only the DFT relaxation tells the two apart. There Tm is trivalent, with its 4f electrons held in the core, so their levels are left out of the gap.", "check_against_measurements": "This method missed its check: for six elements, differences between mean shifts were 0.32 V off, where 0.25 was allowed and predicting no change gives 0.44. That supports a large change's direction, and not its size. The other quantities are unchecked. No measured shift was compared for Be. No measured shift was compared for Tm.", "limits": "There is no silicon channel, gate metal or fixed charge, and the layer was put at the interface by hand. The potentials have no explicit long-range electrostatics. PET-MAD's energies favour large dipoles more than r²SCAN's do, so it probably exaggerates differences between layers. The slab's free faces can set its gap. The melt's height is fixed by an assumed volume for each oxide, which the added thickness mostly repeats.", "note": "This is one small glass. Its step scatters from glass to glass by 0.6 to 1.2 V, depending on the layer, so only the mean of many is a prediction. A state's shares are as our DFT code divides it among the atoms, and another division would give other shares.", "caution": "Some of these results are doubtful; see the notes after them.", "zero_of_the_shifts": "The blank only adds HfO₂ to HfO₂, which should shift nothing, yet its vacuum step lies 0.26 ± 0.05 V from that of the stack with no layer, for an unknown cause. So the zero of these shifts is unsure by about that much, and those from the blank were mostly more negative than the measured ones. This layer's mean shift is negative from the blank and positive from the stack with no layer, so the calculation doesn't show which way it moves a threshold.", "threshold_shift_of_all_cells_V": {"mean": -0.06, "standard_error": 0.083, "cells": 127, "mean_from_the_stack_with_no_layer": 0.203}, "r2SCAN": {"vacuum_step_hafnia_less_silica_eV": -2.017, "slab_gap_eV": 3.733, "highest_filled_state_shares": {"O": 0.95, "Si": 0.04, "Hf": 0.0, "Be": 0.0, "Tm": 0.01}, "lowest_empty_state_shares": {"O": 0.39, "Si": 0.0, "Hf": 0.6, "Be": 0.0, "Tm": 0.0}, "threshold_shift_V": 0.635, "largest_force_left_eV_per_angstrom": 0.06, "dopants": {"Be": {"effective_coordination_number": 3.81, "oxygen_bond_angstrom": 1.634, "share_of_its_oxygens_on_Si": 0.23, "share_of_its_oxygens_on_Hf": 0.77}, "Tm": {"effective_coordination_number": 4.42, "oxygen_bond_angstrom": 2.191, "share_of_its_oxygens_on_Si": 0.65, "share_of_its_oxygens_on_Hf": 0.59}}, "Si_O_Si_bridges": 39, "oxygens_on_one_Si": 18, "O_O_bonds": 0}, "structure_from_the_learned_potentials": {"cell_angstrom": [10.5, 10.5, 28.0], "elements": "O O O O O O O O Si O Si O O O Si O Si O O Si O Si O O Si Si Si O O O Si O O O Si O Si O O O Si O O O O O O O O Si Si Si Si O Si O O O O Si O O Si O Si O Si O O O Si Si Hf O O Hf Hf O O O O Hf O O O O O Hf O Hf O O O O Hf O O Hf O Hf O Hf O O O O O O Hf O O O O Hf Hf Hf O Hf O O Hf O O O Hf O Hf O O O Hf Hf O O Hf O Hf O O O Hf O Hf O Be Be Tm Be O O Tm O O O O Tm Be O O O O Tm", "tags": "001010101101101100101000000111100101010101101000101000101111001110101011212122221212212111121121211212122211222212112122112122122122112111121211111111111111111111", "positions_angstrom": [[5.346, 7.885, 5.373], [6.791, 5.822, 5.774], [4.138, 2.213, 9.58], [0.037, 2.566, 6.589], [5.334, 6.584, 11.87], [3.437, 4.273, 8.008], [7.889, 6.55, 11.217], [1.665, 0.792, 5.621], [5.029, 1.46, 10.718], [8.168, 1.958, 10.085], [1.586, 2.216, 6.383], [7.292, 4.426, 9.806], [9.81, 8.946, 13.753], [2.336, 8.826, 7.119], [7.576, 0.603, 9.41], [0.645, 3.74, 12.353], [7.77, 0.373, 6.222], [4.191, 5.452, 5.749], [3.801, 5.64, 13.962], [1.474, 7.513, 7.596], [1.966, 3.528, 10.049], [8.383, 5.905, 6.043], [7.542, 0.557, 7.817], [5.347, 9.317, 7.569], [9.937, 8.491, 5.833], [5.214, 8.133, 8.684], [2.143, 9.734, 5.758], [7.084, 2.402, 15.213], [4.945, 6.264, 17.945], [3.925, 8.328, 9.644], [0.247, 10.404, 13.778], [5.153, 6.782, 7.769], [8.458, 3.424, 7.908], [9.245, 2.586, 16.823], [2.932, 2.97, 8.823], [6.063, 0.457, 9.944], [5.375, 6.476, 6.172], [10.07, 5.752, 17.354], [8.534, 5.994, 7.668], [8.554, 9.943, 9.945], [9.028, 3.075, 6.41], [8.427, 3.606, 12.081], [9.696, 5.321, 9.875], [8.937, 9.77, 5.923], [10.235, 7.811, 11.147], [9.098, 7.178, 5.296], [3.725, 9.862, 5.317], [1.899, 6.135, 6.816], [4.216, 0.575, 11.752], [8.52, 4.809, 8.779], [6.584, 7.482, 11.293], [2.922, 4.879, 6.577], [5.168, 9.394, 5.941], [10.449, 7.977, 7.288], [5.947, 1.204, 15.203], [0.84, 8.941, 5.054], [6.419, 7.981, 9.764], [6.468, 10.49, 14.276], [5.648, 0.409, 16.629], [8.282, 3.387, 15.742], [6.382, 10.398, 5.508], [2.355, 1.893, 7.769], [9.472, 6.348, 11.133], [1.814, 10.208, 13.586], [7.437, 3.178, 10.858], [8.192, 1.866, 5.714], [2.08, 4.053, 11.584], [2.261, 3.598, 5.785], [1.493, 7.132, 9.123], [8.988, 4.465, 5.559], [9.674, 4.171, 12.938], [3.857, 6.401, 12.538], [4.003, 2.42, 22.521], [6.718, 0.469, 19.245], [2.714, 4.173, 22.891], [3.475, 3.532, 14.497], [1.337, 4.172, 21.421], [0.215, 9.422, 21.124], [7.995, 5.915, 20.93], [7.99, 9.417, 20.93], [1.54, 0.668, 19.344], [4.0, 9.42, 22.522], [4.751, 4.104, 15.855], [5.468, 5.921, 21.123], [5.154, 7.67, 22.942], [7.641, 4.6, 16.68], [2.741, 9.42, 20.938], [5.699, 4.348, 17.517], [1.659, 4.289, 19.13], [0.895, 4.271, 17.124], [1.767, 3.918, 15.348], [7.959, 7.669, 22.882], [6.338, 2.442, 17.873], [2.265, 5.861, 17.084], [1.337, 7.673, 21.423], [6.649, 7.765, 19.331], [2.709, 0.67, 22.893], [2.701, 9.498, 18.814], [9.229, 7.667, 18.769], [4.005, 5.92, 22.519], [4.047, 0.855, 18.611], [6.588, 4.172, 21.416], [4.292, 8.812, 15.337], [10.4, 7.673, 22.946], [5.156, 4.171, 22.944], [2.711, 7.673, 22.894], [9.022, 7.324, 15.466], [1.425, 2.255, 17.368], [9.248, 9.42, 22.514], [2.745, 5.924, 20.938], [0.218, 2.423, 21.125], [5.464, 9.422, 21.126], [6.934, 4.425, 19.286], [9.25, 2.421, 22.514], [8.997, 9.352, 11.722], [0.068, 0.683, 17.181], [5.151, 0.672, 22.945], [8.135, 2.401, 18.816], [7.958, 0.673, 22.879], [10.398, 0.671, 22.943], [10.33, 7.767, 16.988], [4.315, 8.752, 17.954], [7.961, 4.174, 22.892], [4.086, 3.926, 18.721], [6.581, 0.672, 21.413], [7.992, 2.429, 20.931], [7.897, 9.304, 18.695], [0.22, 5.923, 21.13], [10.402, 4.17, 22.945], [1.197, 9.444, 17.366], [1.335, 0.672, 21.421], [9.25, 5.919, 22.517], [9.069, 9.512, 16.894], [9.474, 3.931, 19.089], [6.584, 7.672, 21.413], [1.987, 7.617, 19.268], [3.135, 5.849, 18.865], [10.391, 0.624, 15.178], [2.658, 5.713, 11.547], [2.743, 2.418, 20.939], [8.564, 5.621, 18.85], [5.465, 2.422, 21.125], [2.788, 2.329, 18.89], [6.587, 8.56, 17.005], [5.081, 9.332, 16.617], [5.602, 1.028, 18.136], [7.738, 9.011, 15.253], [10.171, 7.586, 14.457], [1.002, 7.494, 15.234], [9.266, 3.899, 14.508], [2.256, 7.984, 10.727], [9.972, 0.441, 12.429], [7.14, 8.674, 12.284], [3.27, 7.9, 12.776], [4.458, 1.654, 14.624], [3.906, 10.108, 13.561], [5.599, 7.73, 18.125], [9.239, 0.706, 18.726], [9.824, 5.793, 12.656], [3.195, 3.378, 12.506], [5.996, 2.654, 11.383], [3.047, 7.117, 15.399]]}, "structure_after_r2SCAN": {"cell_angstrom": [10.5, 10.5, 28.0], "elements": "O O O O O O O O Si O Si O O O Si O Si O O Si O Si O O Si Si Si O O O Si O O O Si O Si O O O Si O O O O O O O O Si Si Si Si O Si O O O O Si O O Si O Si O Si O O O Si Si Hf O O Hf Hf O O O O Hf O O O O O Hf O Hf O O O O Hf O O Hf O Hf O Hf O O O O O O Hf O O O O Hf Hf Hf O Hf O O Hf O O O Hf O Hf O O O Hf Hf O O Hf O Hf O O O Hf O Hf O Be Be Tm Be O O Tm O O O O Tm Be O O O O Tm", "tags": "001010101101101100101000000111100101010101101000101000101111001110101011212122221212212111121121211212122211222212112122112122122122112111121211111111111111111111", "positions_angstrom": [[5.346, 7.885, 5.373], [6.791, 5.822, 5.774], [4.18, 2.273, 9.565], [0.037, 2.566, 6.589], [5.46, 6.204, 11.586], [3.437, 4.273, 8.008], [8.111, 6.658, 11.061], [1.665, 0.792, 5.621], [5.044, 1.476, 10.679], [8.188, 1.963, 10.081], [1.586, 2.216, 6.383], [7.302, 4.46, 9.821], [9.852, 8.61, 13.502], [2.336, 8.826, 7.119], [7.591, 0.611, 9.398], [0.666, 3.654, 12.245], [7.77, 0.373, 6.222], [4.191, 5.452, 5.749], [3.958, 5.37, 13.685], [1.474, 7.513, 7.596], [1.856, 3.383, 9.964], [8.383, 5.905, 6.043], [7.542, 0.557, 7.817], [5.347, 9.317, 7.569], [9.937, 8.491, 5.833], [5.214, 8.133, 8.684], [2.143, 9.734, 5.758], [7.2, 2.156, 14.885], [5.167, 5.873, 17.702], [4.005, 8.401, 9.701], [0.382, 9.986, 13.388], [5.153, 6.782, 7.769], [8.458, 3.424, 7.908], [9.316, 2.052, 16.467], [2.932, 2.97, 8.823], [6.081, 0.476, 9.924], [5.375, 6.476, 6.172], [10.252, 5.396, 16.956], [8.534, 5.994, 7.668], [8.52, 9.896, 9.891], [9.028, 3.075, 6.41], [8.428, 3.663, 12.046], [9.791, 5.201, 9.82], [8.937, 9.77, 5.923], [10.386, 7.746, 11.013], [9.098, 7.178, 5.296], [3.725, 9.862, 5.317], [1.899, 6.135, 6.816], [4.218, 0.53, 11.65], [8.52, 4.809, 8.779], [6.611, 7.276, 11.167], [2.922, 4.879, 6.577], [5.168, 9.394, 5.941], [10.449, 7.977, 7.288], [6.112, 0.911, 14.924], [0.84, 8.941, 5.054], [6.473, 7.904, 9.695], [6.602, 10.272, 13.909], [5.921, 0.015, 16.31], [8.426, 3.035, 15.501], [6.382, 10.398, 5.508], [2.355, 1.893, 7.769], [9.665, 6.292, 11.011], [1.859, 9.652, 12.814], [7.442, 3.179, 10.841], [8.192, 1.866, 5.714], [2.099, 3.882, 11.477], [2.261, 3.598, 5.785], [1.607, 7.258, 9.146], [8.988, 4.465, 5.559], [9.746, 4.1, 12.85], [3.961, 6.12, 12.243], [4.261, 2.014, 22.179], [6.926, 0.081, 18.905], [2.972, 3.767, 22.549], [3.698, 3.257, 14.242], [1.596, 3.766, 21.079], [0.474, 9.016, 20.782], [8.254, 5.509, 20.588], [8.248, 9.011, 20.588], [1.751, 0.242, 18.998], [4.258, 9.014, 22.179], [5.041, 3.883, 15.516], [5.727, 5.515, 20.781], [5.412, 7.264, 22.6], [7.868, 4.238, 16.491], [3.0, 9.014, 20.596], [5.88, 3.971, 17.24], [1.874, 3.916, 18.815], [1.076, 3.924, 16.868], [2.02, 3.56, 15.132], [8.218, 7.262, 22.54], [6.525, 2.054, 17.547], [2.434, 5.564, 16.779], [1.595, 7.267, 21.08], [6.876, 7.374, 18.995], [2.967, 0.264, 22.55], [2.872, 9.073, 18.467], [9.406, 7.289, 18.332], [4.264, 5.514, 22.177], [4.244, 0.478, 18.22], [6.847, 3.765, 21.074], [4.429, 8.532, 15.062], [10.658, 7.266, 22.604], [5.414, 3.764, 22.601], [2.97, 7.267, 22.552], [9.059, 6.9, 15.064], [1.527, 1.88, 17.088], [9.506, 9.014, 22.171], [3.004, 5.518, 20.595], [0.476, 2.016, 20.783], [5.722, 9.016, 20.784], [7.178, 3.99, 18.981], [9.508, 2.015, 22.172], [8.904, 9.083, 11.568], [0.263, 0.258, 16.829], [5.41, 0.265, 22.603], [8.337, 1.968, 18.465], [8.217, 0.267, 22.536], [10.657, 0.265, 22.6], [10.42, 7.385, 16.487], [4.508, 8.352, 17.65], [8.22, 3.767, 22.549], [4.249, 3.513, 18.342], [6.84, 0.266, 21.071], [8.25, 2.023, 20.588], [8.11, 8.914, 18.312], [0.479, 5.517, 20.788], [10.661, 3.763, 22.602], [1.375, 8.992, 16.999], [1.593, 0.266, 21.078], [9.508, 5.513, 22.174], [9.203, 9.172, 16.444], [9.726, 3.52, 18.616], [6.842, 7.266, 21.07], [2.206, 7.219, 18.969], [3.338, 5.476, 18.533], [10.909, 0.205, 14.823], [2.708, 5.452, 11.392], [3.002, 2.012, 20.597], [8.775, 5.215, 18.463], [5.724, 2.016, 20.783], [2.969, 1.912, 18.537], [6.737, 8.14, 16.667], [5.27, 8.963, 16.333], [5.811, 0.639, 17.807], [7.762, 8.608, 14.84], [10.191, 7.059, 13.96], [1.074, 7.059, 14.763], [9.452, 3.686, 14.39], [2.258, 8.307, 10.762], [9.944, 0.147, 12.218], [7.022, 8.388, 12.307], [3.498, 7.647, 12.537], [4.579, 1.346, 14.455], [4.069, 9.82, 13.308], [5.811, 7.338, 17.813], [9.439, 0.255, 18.4], [9.934, 5.772, 12.61], [3.199, 3.087, 12.314], [6.011, 2.648, 11.389], [3.142, 6.82, 15.088]]}, "notes_on_the_results": {"known_limit": "Where our DFT code holds a lanthanide's 4f shell in the core, it uses pslibrary's PAW files with an added f projector. That projector was set by agreement with VASP, so a repeat in VASP isn't wholly independent. "}, "run_times": ["melt and quench of 2 cells with the learned potential PET-MAD, 64 runs (162 atoms): 2,083 to 5,245 s each on 4 vCPUs (AMD EPYC, Intel Xeon).", "r²SCAN relaxation in our DFT code, 128 runs (162 atoms): 116 to 1,040 s each on 16 vCPUs (AMD EPYC, Intel Xeon).", "HSE06 single point in our DFT code, 4 runs (162 atoms): 441 to 1,067 s each on 16 vCPUs (AMD EPYC, Intel Xeon)."]}